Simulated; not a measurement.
{"formula": "DyCuSn", "space_group": "P6_3/mmc", "property": "Seebeck coefficient against doping and temperature", "of": {"carriers": "electrons"}, "method": {"name": "Boltzmann equation at a constant relaxation time, on r²SCAN's bands with spin–orbit coupling", "program": "VASP 6.6.1 and BoltzTraP2 26.3.1", "known_error": "In our tests on six undoped semimetals at 300 K, it had the wrong sign in four, and missed the measured coefficients by 9 to 177 μV/K. In later tests with our DFT code on ScAs and WSi₂, whose bands overlap by over 1 eV, it had the right signs, and missed their small coefficients by up to 7 μV/K. Our only test on a doped crystal whose bands overlap by over 0.1 eV in r²SCAN was Cu₃SbSe₄, which is really a semiconductor, and there it missed measured coefficients by up to 340 μV/K."}, "notes": ["The bands are VASP's, with its own PAW files, since our DFT code can't give spin–orbit coupling with the PAW files that we made to hold 4f in the core. So their gap without the coupling can differ from the ground state's.", "Each mass is that of one parabolic band with as many electrons and the same conductivity or Seebeck coefficient. Those are of the electrons alone, and count the undoped crystal's own among them.", "The values without an axis are for grains of all orientations side by side.", "While one sign of carrier conducts, the coefficient depends on how the relaxation time changes with energy, and not on its length. The second set of values has scattering in proportion to the density of states, which in doped crystals missed measurements by more, nearly always falling short, and sometimes had the wrong sign. Among undoped semimetals it had the measured sign in CoSi, NbP, NbAs, TaAs and ScAs, but on r²SCAN's bands not in Fe₂VAl.", "Doping only moves the Fermi level in the static crystal's bands, which is crude at 10²¹ per cm³. Phonon drag and polarons are left out, and whether the crystal can be so doped or so heated isn't calculated.", "The remaining notes are on the crystal's structure and ground state.", "A real form can lie above another if it is made at high pressure or temperature. DFT can also misrank two forms, as r²SCAN puts rutile above anatase, and hcp Co above bcc.", "Dy is calculated as trivalent, with its 4f electrons held in the core, so their moment and levels are left out. Its PAW file is pslibrary's, regenerated with an added f projector that was set by agreement with VASP.", "The ground state's values with spin–orbit coupling are our DFT code's without it, plus the changes that VASP finds in r²SCAN, since our DFT code can't add it with our PAW files that hold 4f electrons in the core."], "caution": "Some of these results are doubtful; see the notes after them.", "values": {"net_doping_per_cm3": [1e+18, 1e+19, 1e+20, 1e+21], "seebeck_coefficient_microvolt_per_K": {"300 K": [-3, -3, -3, -2], "600 K": [-7, -7, -7, -8], "900 K": [-11, -11, -11, -13]}, "seebeck_coefficient_with_scattering_by_density_of_states_microvolt_per_K": {"300 K": [8, 8, 8, 14], "600 K": [13, 13, 14, 20], "900 K": [15, 15, 15, 21]}, "seebeck_coefficient_by_axis_microvolt_per_K": {"a": {"300 K": [-5, -5, -5, -4], "600 K": [-11, -11, -11, -9], "900 K": [-15, -15, -15, -14]}, "c": {"300 K": [7, 7, 7, 6], "600 K": [12, 12, 12, 2], "900 K": [11, 11, 10, -11]}}, "conductivity_over_relaxation_time_1e18_per_ohm_m_s": {"300 K": [200, 200, 200, 210], "600 K": [200, 200, 200, 210], "900 K": [200, 200, 200, 210]}, "conductivity_over_relaxation_time_by_axis_1e18_per_ohm_m_s": {"a": {"300 K": [250, 250, 250, 260], "600 K": [250, 250, 250, 260], "900 K": [250, 250, 250, 260]}, "c": {"300 K": [98, 98, 98, 92], "600 K": [100, 100, 100, 95], "900 K": [110, 110, 110, 100]}}, "undoped_seebeck_coefficient_microvolt_per_K": {"300 K": -3, "600 K": -7, "900 K": -11}, "undoped_seebeck_coefficient_with_scattering_by_density_of_states_microvolt_per_K": {"300 K": 8, "600 K": 13, "900 K": 15}, "undoped_seebeck_coefficient_by_axis_microvolt_per_K": {"a": {"300 K": -5, "600 K": -11, "900 K": -15}, "c": {"300 K": 7, "600 K": 12, "900 K": 11}}, "undoped_conductivity_over_relaxation_time_1e18_per_ohm_m_s": {"300 K": 200, "600 K": 200, "900 K": 200}, "undoped_conductivity_over_relaxation_time_by_axis_1e18_per_ohm_m_s": {"a": {"300 K": 250, "600 K": 250, "900 K": 250}, "c": {"300 K": 98, "600 K": 100, "900 K": 110}}, "undoped_carriers_of_each_sign_per_cm3": {"300 K": 1.4e+21, "600 K": 1.4e+21, "900 K": 1.5e+21}, "fermi_level_above_the_conduction_band_bottom_eV": {"300 K": [0.37, 0.37, 0.38, 0.45], "600 K": [0.37, 0.37, 0.38, 0.44], "900 K": [0.36, 0.36, 0.37, 0.43]}, "conductivity_mass_in_electron_masses": {"300 K": [0.35, 0.35, 0.36, 0.42], "600 K": [0.37, 0.37, 0.38, 0.44], "900 K": [0.41, 0.41, 0.41, 0.47]}, "seebeck_mass_in_electron_masses": {"300 K": [0.92, 0.92, 0.93, 0.93], "600 K": [0.97, 0.97, 0.97, 1.0], "900 K": [1.0, 1.0, 1.0, 1.1]}, "highest_power_factor_over_relaxation_time_1e10_W_per_m_K2_s": {"300 K": 0.21, "600 K": 1.2, "900 K": 3.8}, "doping_at_that_power_factor_per_cm3": {"300 K": 1e+17, "600 K": 1e+21, "900 K": 1e+21}, "seebeck_coefficient_at_that_power_factor_microvolt_per_K": {"300 K": -3, "600 K": -8, "900 K": -13}, "overlap_of_these_bands_eV": 1.29}, "structure": {"cell": {"a": 4.466, "c": 7.507}, "sites": [["Dy", "2a", 0, 0, 0], ["Cu", "2c", "1/3", "2/3", 0.25], ["Sn", "2d", "1/3", "2/3", 0.75]], "relaxed_in": "r²SCAN", "starting_structure": "a calculated one from the Materials Project"}, "ground_state": {"method": "r²SCAN", "program": "our DFT code", "energy_above_hull_meV_per_atom": 52, "magnetic_order_without_4f_moments": "none"}, "notes_on_the_results": {"notes": ["The undoped crystal's own electrons and holes change the coefficient by 10 μV/K or more up to 10²¹ per cm³ at 300 K, up to 10²¹ at 600 K and up to 10²¹ at 900 K, and the second set's often at heavier doping and lower temperature too. Those values hang on the overlap, and on giving electrons and holes the same relaxation time. r²SCAN can close a real gap. In our DFT code and without spin–orbit coupling, HSE06 gives these bands no gap.", "The bands have an overlap of 1.29 eV, against an overlap of 1.29 eV without spin–orbit coupling. A narrow gap or an overlap can change much with the method, and these results with it. The 4f electrons of Dy are held in the core. That leaves out their moments, which would scatter the carriers, and their levels, which may lie in the gap and trap them.", "Within 0.3 eV of their bottom, the conduction bands have minima at M (3 valleys). Valleys with a barrier of under 15 meV between them count as one.", "BoltzTraP2 interpolated the bands from 719 k-points that symmetry leaves distinct, and misses further points in and around the overlap by about 8 meV.", "If the real crystal has a gap, even HSE06 may leave it too narrow or closed, since the structure was relaxed without one, which can move the bonds that set it.", "The undoped values hang on the overlap, and the coefficient above all on the assumption that electrons and holes have the same relaxation time. At 300, 600 and 900 K the two sets disagree even in its sign, so the bands alone don't settle it.", "The highest power factor is sought among the dopings of 10¹⁷ to 10²¹ per cm³ that give the coefficient the carriers' own sign, and leave the Fermi level within 0.5 eV of the overlap. At 300, 600 and 900 K it is still rising at one of those limits. At 300, 600 and 900 K its coefficient is under 100 μV/K in size, so the carriers' own conduction of heat would leave a poor thermoelectric.", "The remaining notes are on the crystal's structure and ground state.", "The crystal lies 52 meV per atom above another structure of this formula, one from the Materials Project in space group P6_3mc."]}, "run_times": {"this_property": ["VASP, r²SCAN single point, 2 runs (6 atoms): 44 s (48 k-points, light settings) and 2.9 min (486 k-points) on 4 vCPUs (AMD EPYC).", "VASP, r²SCAN single point with band energies (6 atoms, 486 k-points, bands at 90 k-points): 2.3 min on 16 vCPUs (AMD EPYC).", "VASP, r²SCAN+SOC single point with band energies, 4 runs (6 atoms, 486 k-points): from 11 min (bands at 36 k-points) to 39 min (bands at 252 k-points) on 16 vCPUs, summing to 1.7 h.", "BoltzTraP2, band interpolation and Boltzmann transport (6 atoms, 22 bands, 719 irreducible k-points): 30 s on 4 vCPUs (AMD EPYC).", "BoltzTraP2, band interpolation and search for valleys (6 atoms, 22 bands, 719 irreducible k-points): 22 s on 4 vCPUs (AMD EPYC).", "Together these used 28 vCPU-hours."]}}